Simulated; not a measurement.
{"formula": "Ca2Ag4Al5", "space_group": "Immm", "property": "orbital make-up of the electronic states", "method": {"name": "r²SCAN, with Löwdin's projections of the states", "program": "our DFT code", "known_error": "In our tests on 61 crystals, our DFT code and VASP agreed within 0.05 eV on a centre and 1 point on a share nine times in ten, but another choice of orbitals often changes a share by 10 to 60% of itself, and typically moves a centre by 0.1 eV, or by 0.3 for an early metal's d and 0.7 for a metal's p."}, "notes": ["Our DFT code projects the states on free atoms' orbitals, made orthogonal by Löwdin's method, and our own script averages over energy, so counts and shares are approximate.", "A shell's centre is the mean energy of the middle 80% of its filled states, over all its element's atoms, and its marks are the means around their 10% and 90% points. Its count includes its share of the bonds, so a formally empty shell has one too.", "Energies are from the Fermi level, and states are counted down to −12 eV, or −17 for Al 3p. A shell may have gaps between its marks, so its centre is a mean and needn't be a level. Weight in a distant band can pull a mark far out, and the centre too.", "Densities of states are of both spins, and are converged to about 5%, except beside narrow peaks and in dips. Those at the Fermi level are averaged over about 0.1 eV, so beside a steep edge they take in its tail.", "The rest of the states lies in shells that aren't named, such as most elements' outer s, or in no orbital, as between the atoms. Most metals' empty p shells aren't projected on, so their neighbours' counts and shares take in part of that weight.", "The empty d shell of Ca is projected on for the shares, and not for the counts.", "The d shell of Ca is wide enough to take in part of the neighbours' states, so its weight at the Fermi level can be too high."], "values": {"filled_shells": {"Ag 4d": {"electrons_per_atom": 9.8, "centre_eV": -5.6, "lower_mark_eV": -6.4, "upper_mark_eV": -4.5}, "Al 3p": {"electrons_per_atom": 2.7, "centre_eV": -2.88, "lower_mark_eV": -6.8, "upper_mark_eV": -0.5}}, "states_at_the_fermi_level_per_eV_per_atom": 0.32, "mean_states_per_eV_per_atom_in_ranges_from_the_fermi_level": {"−1.5 to 0 eV": 0.42, "−0.3 to 0 eV": 0.32, "0 to 0.3 eV": 0.33, "0 to 1.5 eV": 0.28}, "shares_at_the_fermi_level_percent": {"Al 3p": 51, "Ca 3d": 23, "Ag 4d": 6, "the rest": 21}, "states_at_the_fermi_level_per_eV_per_atom_of_its_element": {"Ca 3d": 0.4, "Ag 4d": 0.048, "Al 3p": 0.35}}, "structure": {"cell": {"a": 5.39, "b": 8.853, "c": 9.346}, "sites": [["Ca", "4g", 0, 0.2371, 0], ["Ag", "8l", 0, 0.2499, 0.3318], ["Al", "2b", 0, 0.5, 0.5], ["Al", "8m", 0.2511, 0, 0.2666]], "relaxed_in": "r²SCAN", "starting_structure": "a calculated one from the Alexandria database"}, "ground_state": {"method": "r²SCAN", "program": "our DFT code", "energy_above_hull_meV_per_atom": 61, "magnetic_order": "none"}, "notes_on_the_results": {"notes": ["Within 1.5 eV of the Fermi level the density of states, per eV and atom and averaged over about 0.1 eV, is highest (0.51) at −1.05 eV. It stays above half of that from −2.12 to +0.68 eV, which reaches beyond those 1.5 eV. Within 1.5 eV of the Fermi level it is lowest (0.22) at +0.85 eV."]}, "run_times": {"this_property": ["Our DFT code, r²SCAN single point with density of states, 2 runs (11 atoms, 8×8×8 k-mesh, 14×14×14 k-mesh for the density of states): 21 to 27 s each on 16 vCPUs (AMD EPYC).", "Of these, the runs added for the analysis of the shells (methods run: r²SCAN) used 7.2 vCPU-minutes.", "Of these, the runs added for the analysis of the Fermi level (methods run: r²SCAN) used 5.6 vCPU-minutes.", "A calculation may also rest on runs that weren't added for it."]}}